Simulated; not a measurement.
{"formula": "NdOsSi3", "space_group": "I4mm", "property": "Raman spectrum", "method": {"name": "harmonic modes at Γ, from force constants by perturbation theory in r²SCAN", "program": "Our DFT code, with our own scripts for the modes and their symmetries", "known_error": "In our tests on 8 metals, half of 23 measured Raman lines were met within 2.1%, but three were 13 to 15% off."}, "notes": ["Only a few kinds of bond are examined in naming a mode's motion, so it may also stretch others.", "The lines' areas aren't calculated.", "The k-points can move a metal's low modes far: in our tests a denser mesh raised one by half in one metal, and made a large imaginary one real in another.", "Our tests of these vibrations against measurement had no crystal with a partly filled 4f shell in the core.", "The values leave out spin–orbit coupling.", "The remaining notes are on the crystal's structure and ground state.", "Nd is calculated as trivalent, with its 4f electrons held in the core, so their moment and levels are left out. Its PAW file is pslibrary's, regenerated with an added f projector that was set by agreement with VASP.", "The ground state's values with spin–orbit coupling are our DFT code's without it, plus the changes that VASP finds in r²SCAN, since our DFT code can't add it with our PAW files that hold 4f electrons in the core."], "caution": "Some of these results are doubtful; see the notes after them.", "values": {"lines_allowed_by_symmetry": 8, "strongest_line_cm-1": null, "strongest_line_percent_of_area": null, "strongest_line_efficiency_1e-9_per_cm_per_sr": null, "total_efficiency_1e-9_per_cm_per_sr": null, "lines": [{"frequency_cm-1": 118, "symmetry": "E", "kinetic_energy_and_motion": "Nd 58%, Os 30%"}, {"frequency_cm-1": 135, "symmetry": "A1", "kinetic_energy_and_motion": "Nd 63%, Os 31%"}, {"frequency_cm-1": 144, "symmetry": "E", "kinetic_energy_and_motion": "Si 86%"}, {"frequency_cm-1": 254, "symmetry": "E", "kinetic_energy_and_motion": "Si 92%"}, {"frequency_cm-1": 282, "symmetry": "B1", "kinetic_energy_and_motion": "Si 100%"}, {"frequency_cm-1": 331, "symmetry": "A1", "kinetic_energy_and_motion": "Si 80%, Os 18%; stretches Os–Si"}, {"frequency_cm-1": 375, "symmetry": "A1", "kinetic_energy_and_motion": "Si 94%; stretches Os–Si"}, {"frequency_cm-1": 410, "symmetry": "E", "kinetic_energy_and_motion": "Si 90%; stretches Os–Si"}], "optical_modes_by_where_symmetry_allows_them": {"Raman": "B1", "Raman and infrared": "3A1 + 4E"}}, "structure": {"cell": {"a": 4.241, "c": 9.942}, "sites": [["Nd", "2a", 0, 0, 0], ["Os", "2a", 0, 0, 0.3434], ["Si", "2a", 0, 0, 0.5786], ["Si", "4b", 0, 0.5, 0.2376]], "relaxed_in": "r²SCAN", "starting_structure": "a calculated one from the Materials Project"}, "ground_state": {"method": "r²SCAN", "program": "our DFT code", "energy_above_hull_meV_per_atom": 17, "magnetic_order_without_4f_moments": "none"}, "notes_on_the_results": {"notes": ["In r²SCAN the crystal has no gap, so any laser would be in resonance.", "A separate calculation of its harmonic spectrum, by frozen waves, found no imaginary mode at its own wavevectors."]}, "run_times": {"this_property": ["Our DFT code, r²SCAN DFPT Γ-point phonons with their ground state (5 atoms, 972 k-points): 4.2 min on 16 vCPUs (Intel Xeon)."]}}